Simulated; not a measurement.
{"formula": "MnFeO(BO3)", "space_group": "Pnma", "property": "orbital make-up of the electronic states", "method": {"name": "r²SCAN+U (U = 1.7 eV on Mn and 2.5 eV on Fe), with Löwdin's projections of the states", "program": "our DFT code", "known_error": "In our tests on eleven compounds of Cr to Ni, VASP's U, which acts on other orbitals than our DFT code's, gave the d states 1 to 9 points more of the valence edge, in one made the lowest empty state another band's, and moved the d states' centre up by up to 0.4 eV and the anion's p down by up to 0.6 in the five where those were compared, while another choice of orbitals often changes a share by 10 to 60% of itself."}, "notes": ["Our DFT code projects the states on free atoms' orbitals, made orthogonal by Löwdin's method, and our own script averages over energy, so counts and shares are approximate.", "A shell's centre is the mean energy of the middle 80% of its filled states, over all its element's atoms, and its marks are the means around their 10% and 90% points. Its count includes its share of the bonds, so a formally empty shell has one too.", "What a shell has below the lowest energy that is counted, as in the 2s bands of N, O and F, is left out, so its count can be short.", "Energies are from the valence-band top, and states are counted down to −12 eV. A shell may have gaps between its marks, so its centre is a mean and needn't be a level. Weight in a distant band can pull a mark far out, and the centre too.", "The U lowers the filled states of the shell that it acts on and raises the empty ones, so these figures depend on its size.", "The shares of the highest filled and the lowest empty state are means over any states that are degenerate with them. Those within 0.3 eV can differ, since a flatter band nearby can outweigh that state.", "The rest of the states lies in shells that aren't named, such as most elements' outer s, or in no orbital, as between the atoms. Most metals' empty p shells aren't projected on, so their neighbours' counts and shares take in part of that weight.", "The remaining notes are on the crystal's structure and ground state.", "In our tests on oxides, the gap in r²SCAN with a U missed measured ones by 0.5 eV on average, and was about as often too wide as too narrow.", "r²SCAN+U can choose the wrong magnetic order, or give one to a crystal that really has none."], "values": {"filled_shells": {"Mn 3d": {"electrons_per_atom": 5.2, "centre_eV": -2.66, "lower_mark_eV": -5.5, "upper_mark_eV": -0.7}, "Fe 3d": {"electrons_per_atom": 5.7, "centre_eV": -7.14, "lower_mark_eV": -8.7, "upper_mark_eV": -3.3}, "B 2p": {"electrons_per_atom": 1.0, "centre_eV": -6.4, "lower_mark_eV": -7.9, "upper_mark_eV": -3.7}, "O 2p": {"electrons_per_atom": 5.1, "centre_eV": -4.71, "lower_mark_eV": -7.9, "upper_mark_eV": -2.0}}, "shares_within_0.3_eV_of_the_valence_band_top_percent": {"Mn 3d": 49, "O 2p": 44, "Fe 3d": 4, "B 2p": 1, "the rest": 2}, "shares_within_0.3_eV_of_the_conduction_band_bottom_percent": {"Fe 3d": 93, "O 2p": 5, "Mn 3d": 1, "the rest": 2}, "shares_of_the_highest_filled_state_percent": {"O 2p": 49, "Mn 3d": 47, "Fe 3d": 3, "B 2p": 1, "the rest": 1}, "shares_of_the_lowest_empty_state_percent": {"Fe 3d": 91, "O 2p": 4, "Mn 3d": 1, "the rest": 4}}, "structure": {"cell": {"a": 9.55, "b": 3.158, "c": 9.453}, "sites": [["Mn", "4c", 0.0976, 0.25, 0.1823], ["Fe", "4c", 0.116, 0.25, 0.5641], ["B", "4c", 0.1733, 0.25, 0.8678], ["O", "4c", 0.0047, 0.25, 0.3842], ["O", "4c", 0.0326, 0.25, 0.8729], ["O", "4c", 0.2432, 0.25, 0.7387], ["O", "4c", 0.2495, 0.25, 0.9941]], "relaxed_in": "r²SCAN+U (U = 1.7 eV on Mn and 2.5 eV on Fe)", "starting_structure": "a calculated one from the Materials Project"}, "ground_state": {"method": "r²SCAN+U", "program": "our DFT code", "energy_above_hull_meV_per_atom": 10, "magnetic_order": "ferrimagnetic"}, "notes_on_the_results": {"notes": ["The remaining notes are on the crystal's structure and ground state.", "The crystal's relaxation began in space group Pm with 28 atoms in the primitive cell, and ended within 0.03 Å of the higher symmetry of space group Pnma."]}, "run_times": {"this_property": ["Our DFT code, r²SCAN+U single point with density of states (28 atoms, 81 k-points, 648-point k-mesh for the density of states, spin-polarised): 4.2 min on 16 vCPUs (Intel Xeon)."]}}